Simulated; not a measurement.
{"formula": "Ba2CuMoO6", "space_group": "I4/mmm", "property": "Bader charges", "method": {"name": "r²SCAN+U (U = 3 eV on Cu and 2.7 eV on Mo), with Bader's analysis of the density", "program": "our DFT code", "known_error": "In our tests on over 100 crystals, our DFT code's and VASP's mean charges of an element differed by 0.01 e in the median, and by about 0.3 e at most, in perchlorates, where our DFT code's match a calculation with all the electrons."}, "notes": ["A Bader charge is not an oxidation state: in a salt it's usually smaller, and in an alloy it also counts how the atoms share the space.", "Our own script averages the atoms' charges, and gives any maximum of the density on a bond between two like atoms of a non-metal or metalloid to those atoms.", "The remaining notes are on the crystal's structure and ground state.", "In our tests on ten oxides and oxychlorides of divalent Cu, the gap in r²SCAN with a U missed measured ones by 0.4 eV on average, and was from 1.0 too narrow to 0.4 too wide.", "r²SCAN+U can choose the wrong magnetic order, or give one to a crystal that really has none.", "With a U, an order of the d orbitals can distort a crystal far more than it really does."], "structure": {"cell": {"a": 5.556, "c": 8.676}, "sites": [["Ba", "4d", 0, 0.5, 0.25], ["Cu", "2a", 0, 0, 0], ["Mo", "2b", 0, 0, 0.5], ["O", "4e", 0, 0, 0.2804], ["O", "8h", 0.2543, 0.2543, 0]], "relaxed_in": "r²SCAN+U (U = 3 eV on Cu and 2.7 eV on Mo)", "starting_structure": "a calculated one from the Alexandria database"}, "values": {"mean_charges_e": {"Ba": 1.61, "Cu": 1.26, "Mo": 2.86, "O": -1.22}, "mean_basin_volumes_Å3": {"Ba": 21.2, "Cu": 9.2, "Mo": 8.2, "O": 12.3}}, "ground_state": {"method": "r²SCAN+U", "program": "our DFT code", "energy_above_hull_meV_per_atom": 12, "magnetic_order": "antiferromagnetic"}, "notes_on_the_results": {"notes": ["The remaining notes are on the crystal's structure and ground state.", "The crystal's relaxation began in space group Fm-3m with 10 atoms in the primitive cell, and didn't keep that symmetry."]}, "run_times": {"this_property": ["Our DFT code, r²SCAN+U single point with Bader charges (20 atoms, 256 k-points, spin-polarised): 96 s on 16 vCPUs (Intel Xeon)."]}}